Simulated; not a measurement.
{"formula": "HgCd3Te4", "space_group": "P-43m", "property": "dielectric response", "method": {"name": "r²SCAN perturbation theory for the field, and r²SCAN+rVV10 finite displacements for the vibrations, at 0 K", "program": "dft", "known_error": "In our tests against measurements, in r²SCAN, electronic permittivities of main-group and closed-shell compounds were typically 4% too high (65 crystals), and static ones under 20 were 4% off (85, mostly measured at room temperature)."}, "notes": ["In our tests on crystals that have gaps under 1.5 eV and no Pb or Bi, the electronic permittivity was up to 40% off.", "The indices and the reflectance, at normal incidence, hold well below the gap and above the vibrations, and the polarisability is by Clausius and Mossotti's relation.", "Tensors have x along a and y in the plane of a and b, and a Born tensor is that of the atom at its site's listed position, with a row for each direction of the field.", "The listed frequencies are harmonic, at Γ and transverse, with each degenerate set given once. Stability away from Γ wasn't calculated.", "The static permittivity is for a cell that keeps its shape, so it leaves out any part from a piezoelectric strain.", "The remaining notes are on the crystal's structure and ground state.", "The ground state's two gaps alone don't show whether spin–orbit coupling has inverted the bands.", "Without spin–orbit coupling, a narrow gap in r²SCAN+rVV10 of a compound of Sb, Te, Hg or Tl can be too wide as well as too narrow.", "With spin–orbit coupling a gap in r²SCAN+rVV10 is usually too narrow, unless the bands are inverted, so it needn't be nearer the real one than the gap without."], "caution": "Some of these results are doubtful; see the notes after them.", "values": {"static_permittivity": 13.2, "electronic_permittivity": 8.77, "ionic_permittivity": 4.43, "refractive_index": 2.96, "principal_refractive_indices": [2.962, 2.962, 2.962], "birefringence": 0.0, "reflectance_below_the_gap": 0.245, "electronic_polarisability_Å3_per_formula_unit": 47.7, "static_permittivity_tensor": [[13.2, 0, 0], [0, 13.2, 0], [0, 0, 13.2]], "electronic_permittivity_tensor": [[8.77, 0, 0], [0, 8.77, 0], [0, 0, 8.77]], "born_charges_e": [{"site": "Hg", "mean": 2.79}, {"site": "Cd", "mean": 2.25, "tensor": [[2.1, 0, 0], [0, 2.32, 0], [0, 0, 2.32]]}, {"site": "Te", "mean": -2.38, "tensor": [[-2.38, -0.09, -0.09], [-0.09, -2.38, -0.09], [-0.09, -0.09, -2.38]]}], "infrared_active_frequencies_cm-1": [21, 112, 135, 147], "permittivity_that_each_adds": [0.84, 0.9, 2.03, 0.66], "other_optical_frequencies_cm-1": [32, 129, 131, 149], "highest_polar_longitudinal_frequency_cm-1": 161}, "structure": {"cell": {"a": 6.519}, "sites": [["Hg", "1a", 0, 0, 0], ["Cd", "3c", 0, 0.5, 0.5], ["Te", "4e", 0.2506, 0.2506, 0.2506]], "relaxed_in": "r²SCAN+rVV10", "starting_structure": "an ordered model of a disordered alloy, made by putting other elements into a structure from the Materials Project or the Crystallography Open Database and relaxing it with the learned potential PET-OMat"}, "ground_state": {"method": "r²SCAN+rVV10", "program": "dft", "energy_above_hull_meV_per_atom": 4, "magnetic_order": "none"}, "notes_on_the_results": {"notes": ["The least direct gap is only 0.71 eV in r²SCAN, whose gaps are usually too narrow, so the electronic permittivity and the figures that follow from it may be too large. In our tests r²SCAN's ε∞ was 7% above measurement in GaAs, but 29% in Cu₂O, whose band edge has d states.", "Of the 4.43 that the ions add to the mean permittivity, 2.03 comes from the vibration at 135 cm⁻¹ (kinetic energy 65% Cd and 35% Te), 0.90 from that at 112 cm⁻¹ (36% Hg, 34% Cd and 30% Te) and 0.84 from that at 21 cm⁻¹ (43% Hg, 30% Te and 28% Cd). The polar vibrations' mean frequency, weighted by what each adds and taken over inverse squares, is 46 cm⁻¹.", "The lowest optical vibration's kinetic energy is 43% Hg, 30% Te and 28% Cd, and the highest one's 61% Te and 39% Cd.", "Spin–orbit coupling may invert the bands, and these values, which leave it out, could then be far off."]}, "run_times": {"this_property": ["r²SCAN+rVV10 finite-difference Γ-point phonons with their ground state (8 atoms, 128 k-points): 31 s on 16 vCPUs (AMD EPYC).", "r²SCAN DFPT permittivity and Born charges with their ground state (8 atoms, 128 k-points, 128-point k-mesh for the density and further k-points of its own for the field's response): 41 s on 16 vCPUs (AMD EPYC).", "Together these used 19 vCPU-minutes."]}}